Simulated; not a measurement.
{"formula": "BaSrPd2In4", "space_group": "Amm2", "property": "Bader charges", "method": {"name": "r²SCAN, with Bader's analysis of the density", "program": "our DFT code", "known_error": "In our tests on over 100 crystals, our DFT code's and VASP's mean charges of an element differed by 0.01 e in the median, and by about 0.3 e at most, in perchlorates, where our DFT code's match a calculation with all the electrons."}, "notes": ["Sites are numbered by element in the order of the structure's list, and are given only where an element's atoms differ by 0.05 e or more.", "A Bader charge is not an oxidation state: in a salt it's usually smaller, and in an alloy it also counts how the atoms share the space.", "Our own script averages the atoms' charges, and gives any maximum of the density on a bond between two like atoms of a non-metal or metalloid to those atoms.", "Electrons between the atoms, as in an electride, count as an atom's unless the density has a maximum there."], "structure": {"cell": {"a": 8.04, "b": 4.56, "c": 11.341}, "sites": [["Ba", "2a", 0, 0, 0], ["Sr", "2b", 0.5, 0, 0.1068], ["Pd", "2a", 0, 0, 0.275], ["Pd", "2b", 0.5, 0, 0.8314], ["In", "4c", 0.1988, 0, 0.714], ["In", "4c", 0.3102, 0, 0.3918]], "relaxed_in": "r²SCAN", "starting_structure": "a calculated one from the Open Quantum Materials Database"}, "values": {"mean_charges_e": {"Ba": 1.19, "Sr": 1.37, "Pd": -1.03, "In": -0.13}, "charges_of_unlike_sites_e": {"Pd1": -0.97, "Pd2": -1.08}, "mean_basin_volumes_Å3": {"Ba": 27.3, "Sr": 20.8, "Pd": 24.6, "In": 27.7}}, "ground_state": {"method": "r²SCAN", "program": "our DFT code", "energy_above_hull_meV_per_atom": 8, "magnetic_order": "none"}, "run_times": {"this_property": ["Our DFT code, r²SCAN single point with Bader charges (8 atoms, 480 k-points): 64 s on 4 vCPUs (AMD EPYC)."]}}